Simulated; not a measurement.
{"formula": "ZnCO3", "space_group": "R-3c", "property": "point defect", "of": {"defect": "Li on Zn's site"}, "method": {"name": "HSE06 supercell at one k-point, with the atoms held where r²SCAN left them after a search in PBEsol, and corrected for its size", "program": "VASP 6.6.1, with our DFT code for the band gap and the permittivities, and pydefect 0.10.1 for the correction", "known_error": "Only two deep acceptors' levels were checked, which were 0.06 and 0.13 eV deeper than measured; it binds localised holes less deeply than our study in r²SCAN, by up to 2 eV in the widest gaps."}, "notes": ["Charges from +1 to −1 were calculated, in a supercell of 110 atoms whose images lie 10.3 Å apart. There, at one mean-value k-point, away from Γ, VASP relaxed eight defect structures with PBEsol, and then, with r²SCAN, the best at each charge that the defect held. A relaxation stops, often at its first step in the second functional, once it is predicted to gain under 4 meV more in the first or 8 meV in the second, and that gain is counted. One that runs out of steps may have up to 50 meV left. The size correction (after Kumagai and Oba) uses a static permittivity of 8.9 to 10.1 by axis.", "Only the nearest neighbours are listed, so longer bonds may be left out.", "The remaining notes are on the crystal's structure and ground state.", "The gap in r²SCAN is typically 20 to 30% too narrow, by our tests."], "caution": "Some of these results are doubtful; see the notes after them.", "values": {"host_band_gap_eV": 5.83, "stable_charges": [0, -1], "further_charges_may_be_stable": true, "transition_levels": [{"charges": "0/-1", "above_valence_band_eV": null, "below_conduction_band_eV": null}]}, "structure": {"cell": {"a": 4.65, "c": 14.959}, "sites": [["Zn", "6b", 0, 0, 0], ["C", "6a", 0, 0, 0.25], ["O", "18e", 0.2763, 0, 0.25]], "relaxed_in": "r²SCAN", "starting_structure": "a measured one from the Crystallography Open Database"}, "ground_state": {"method": "r²SCAN", "program": "our DFT code", "energy_above_hull_meV_per_atom": 0, "magnetic_order": "none"}, "notes_on_the_results": {"notes": ["VASP then ran HSE06 on two of the defect's structures and on the perfect cell, with the atoms held. Those are the states that were stable in r²SCAN or might become so, and the hybrid hasn't tested any other charge. The valence-band top is the perfect cell's highest level, moved by r²SCAN's step from its k-point to the true top, and the gap of 5.8 eV is HSE06's by our DFT code.", "As the Fermi level rises through the gap, the defect's charge goes from 0 to −1. (0/−1) isn't settled: at a charge of 0, the study in r²SCAN, with self-interaction taken out, traps its hole, and the hybrid binds it less than that study does, and by under 0.6 eV if at all, on a structure from that study. It isn't known whether the defect can turn positive.", "Counting from the valence-band top, the study from r²SCAN's energies, in the same gap, has (0/−1) at 0.99 eV. That study's energy at a charge of 0 isn't plain r²SCAN's, whose self-interaction tends to spread a carrier. The trapped hole's energy is taken from its orbital, as calculated in the same structure without that carrier.", "At a charge of −1, it has 6 O at 2.12 to 2.15 Å, where Zn had 6 O at 2.11 Å.", "With self-interaction taken out, the study in r²SCAN traps a hole 0.99 eV from the valence-band top, at a charge of 0. Methods can differ by half an eV or more on such a carrier, even on one structure.", "These further numbers aren't settled. A state at a charge of 0 isn't counted, since a carrier is bound less than in r²SCAN with its self-interaction taken out. If it is counted, then by HSE06's own states, at 0 and −1, (0/−1) lies 0.34 eV above the valence-band top.", "No starting structure put a second hole into the first one's distortion, so a state with two may lie lower than any here, which would deepen its level or add one.", "HSE06 often makes so wide a gap too narrow, by a few tenths of an eV or, in the widest, by over 2 eV, so levels may lie further from one edge or both than is given, and one just inside the true gap may be missed.", "The remaining notes are on the crystal's structure and ground state.", "Learned potentials relaxed some other structures of this formula and put them higher, and DFT didn't calculate them, so one may still be lower."]}, "run_times": {"this_property": ["Our DFT code, r²SCAN single point (10 atoms, 100 k-points): 6 s on 4 vCPUs (AMD EPYC).", "Our DFT code, HSE06 single point with band energies (10 atoms, 4×4×4 k-mesh, bands at 2 k-points): 12 s on 16 vCPUs (AMD EPYC).", "Our DFT code, r²SCAN single point with band energies (10 atoms, 200 k-points, bands at 4 k-points): 6 s on 4 vCPUs (AMD EPYC).", "Our DFT code, r²SCAN DFPT Γ-point phonons, permittivity and Born charges with their ground state (10 atoms, 100 k-points, further k-points of its own for the field's response): 12 s on 16 vCPUs (AMD EPYC).", "pydefect, finite-size charge corrections, 12 runs: 2 to 4 s each on 4 vCPUs, summing to 29 s.", "Its runs, timed or not, include those on the perfect crystal, and the semilocal search for the defect's structures."]}}